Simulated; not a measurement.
{"formula": "La8In2Ga", "space_group": "Immm", "property": "electric field gradients and quadrupole couplings", "method": {"name": "r²SCAN", "program": "dft", "known_error": "These runs use the DFT code's usual PAW data, as the ground state did."}, "notes": ["The gradients are for atoms at rest. Vzz is the tensor's principal value of largest size. A coupling is the size of eQVzz/h, for the isotope's tabulated quadrupole moment Q (Stone, IAEA, INDC(NDS)-0833, 2021). A site's number counts its element's sites in the structure's order.", "Spin–orbit coupling is left out, which can move the gradients at and beside In. In our tests it moved some heavy elements' by next to nothing, and Bi's in Bi₂Se₃ by over half.", "At La1, La2, La3 and In, a coarser mesh of k-points may change the gradient by up to a quarter, or by 0.04 × 10²¹ V/m² where it is small."], "caution": "The crystal's structure or ground state is in some doubt; see the notes after the results.", "values": {"sites": {"La1": {"Vzz_1e21_V_per_m2": -4.23, "asymmetry": 0.45, "isotope": "139La", "quadrupole_coupling_size_MHz": 21.1, "highest_NQR_line_MHz": 4.42}, "La2": {"Vzz_1e21_V_per_m2": 6.64, "asymmetry": 0.35, "isotope": "139La", "quadrupole_coupling_size_MHz": 33.1, "highest_NQR_line_MHz": 7.0}, "La3": {"Vzz_1e21_V_per_m2": -1.39, "asymmetry": 0.53, "isotope": "139La", "quadrupole_coupling_size_MHz": 6.91, "highest_NQR_line_MHz": 1.44}, "In": {"Vzz_1e21_V_per_m2": -5.61, "asymmetry": 0.01, "isotope": "115In", "quadrupole_coupling_size_MHz": 105, "highest_NQR_line_MHz": 17.4}, "Ga": {"Vzz_1e21_V_per_m2": -5.36, "asymmetry": 0.69, "Vzz_axis": "along b", "isotope": "69Ga", "quadrupole_coupling_size_MHz": 22.2, "highest_NQR_line_MHz": 11.9}}}, "structure": {"cell": {"a": 5.53, "b": 7.444, "c": 17.477}, "sites": [["La", "4g", 0, 0.2519, 0], ["La", "4i", 0, 0, 0.2012], ["La", "8l", 0, 0.2343, 0.3623], ["In", "4j", 0.5, 0, 0.3147], ["Ga", "2b", 0, 0.5, 0.5]], "relaxed_in": "r²SCAN", "starting_structure": "a calculated one from the Alexandria database"}, "ground_state": {"method": "r²SCAN", "program": "dft", "energy_above_hull_meV_per_atom": 59, "magnetic_order": "antiferromagnetic", "kind_of_order_is_decided_in_this_method": false}, "notes_on_the_results": {"notes": ["By Löwdin's projections in the DFT code, Ga's p orbital along the axis of Vzz holds 0.85 electrons, and the two across it 0.77 each on average. These counts move charge from anions to cations, so they compare only between sites with like neighbours, and to about 0.03 electron. In our tests an imbalance of under 0.2 electron followed the gradient poorly.", "The gradients are those of the magnetic state, whose order, uneven filling of the orbitals or slight distortion can give a site a gradient or an asymmetry that the structure's symmetry forbids. Where it makes a site's atoms differ, the largest is given. Vzz runs from −1.39 to −1.22 at La3. An NQR line leaves out the hyperfine field of that order, which would split it.", "The remaining notes are on the crystal's structure and ground state.", "The magnetic order is undecided, since the lowest states are too close to rank with confidence. DFT often gives a metal weak moments that the real one lacks, so this one's may not be real."]}, "run_times": {"this_property": ["r²SCAN single point with electric field gradients (22 atoms, 288 k-points, spin-polarised): 6.5 min on 16 vCPUs (Intel Xeon).", "r²SCAN single point with electric field gradients on a coarser k-mesh as a check (22 atoms, 144 k-points, spin-polarised): 2.5 min on 16 vCPUs (Intel Xeon).", "r²SCAN single point, 2 runs (22 atoms, 144 k-points, spin-polarised): 4.9 to 5.5 min each on 16 vCPUs (AMD EPYC).", "Together these used 5.2 vCPU-hours."]}}